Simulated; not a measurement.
{"formula": "Sr6AsN2I3", "space_group": "C2/m", "property": "Bader charges", "method": {"name": "r²SCAN+rVV10, with Bader's analysis of the density", "program": "our DFT code", "known_error": "In our tests on over 100 crystals, our DFT code's and VASP's mean charges of an element differed by 0.01 e in the median, and by about 0.3 e at most, in perchlorates, where our DFT code's match a calculation with all the electrons."}, "notes": ["A Bader charge is not an oxidation state: in a salt it's usually smaller, and in an alloy it also counts how the atoms share the space.", "Our own script averages the atoms' charges, and gives any maximum of the density on a bond between two like atoms of a non-metal or metalloid to those atoms.", "The values leave out spin–orbit coupling.", "The remaining notes are on the crystal's structure and ground state.", "The gap in r²SCAN+rVV10 is typically 20 to 30% too narrow, by our tests."], "values": {"mean_charges_e": {"Sr": 1.42, "As": -1.98, "N": -2.03, "I": -0.83}, "mean_basin_volumes_Å3": {"Sr": 20.0, "As": 42.6, "N": 24.6, "I": 46.7}}, "structure": {"cell": {"a": 7.232, "b": 12.523, "c": 8.145, "beta": 107.28}, "sites": [["Sr", "4i", 0.3093, 0, 0.823], ["Sr", "8j", 0.244, 0.1845, 0.179], ["As", "2a", 0, 0, 0], ["N", "4g", 0, 0.3331, 0], ["I", "2d", 0, 0.5, 0.5], ["I", "4h", 0, 0.1604, 0.5]], "relaxed_in": "r²SCAN+rVV10", "starting_structure": "a calculated one from the Alexandria database"}, "ground_state": {"method": "r²SCAN+rVV10", "program": "our DFT code", "energy_above_hull_meV_per_atom": 29, "magnetic_order": "none"}, "run_times": {"this_property": ["Our DFT code, r²SCAN+rVV10 single point with Bader charges (12 atoms, 5×5×5 k-mesh): 13 s on 16 vCPUs (Intel Xeon)."]}}